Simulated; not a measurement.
{"material": "amorphous SiO₂/largely crystalline HfO₂ with an oxide layer of 75% Te and 25% Dy", "family": "dipole layers between amorphous silica and largely crystalline hafnia", "design": {"dopant": "Te", "codopant": "Dy", "share": 25}, "added_cations_1e14_per_cm2": {"Dy": 1.81, "Te": 5.44}, "method": "Learned potentials made this structure. NEP89 quenched the two films, and PET-MAD relaxed them, and then, with every mass set to 25 u, melted the middle of the stack at 5000 K, held it at 3200 K for 4.5 ps, cooled it to 1400 K in 9 ps and then to 100 K, and relaxed it. r²SCAN in our DFT code at 500 eV (PAW, Γ point, dipole correction) then relaxed it for up to 12 steps, towards 0.12 eV/Å. Atoms tagged 0 stayed where the potentials put them, and those tagged 2 moved as one body. The undoped stacks' and crystalline oxides' values were calculated beforehand in our DFT code, with the same PAW files. A threshold shift is the vacuum step of a blank, which is the same stack with a layer of HfO₂, less this stack's. The learned potential is poor for open 4f shells, so it melted Y in place of Dy, and only the DFT relaxation tells the two apart. There Dy is trivalent, with its 4f electrons held in the core, so their levels are left out of the gap.", "check_against_measurements": "This method missed its check: for six elements, differences between mean shifts were 0.32 V off, where 0.25 was allowed and predicting no change gives 0.44. That supports a large change's direction, and not its size. The other quantities are unchecked. Measured with Dy alone, in other stacks: about −0.25 V from a 1 nm cap, of which an unknown share reached the interface (Van Elshocht et al., Journal of Vacuum Science and Technology B 27, 209, 2009). No measured shift was compared for Te.", "limits": "There is no silicon channel, gate metal or fixed charge, and the layer was put at the interface by hand. The potentials have no explicit long-range electrostatics. PET-MAD's energies favour large dipoles more than r²SCAN's do, so it probably exaggerates differences between layers. The slab's free faces can set its gap. The melt's height is fixed by an assumed volume for each oxide, which the added thickness mostly repeats.", "note": "This is one small glass. Its step scatters from glass to glass by 0.6 to 1.2 V, depending on the layer, so only the mean of many is a prediction. A state's shares are as our DFT code divides it among the atoms, and another division would give other shares.", "caution": "Some of these results are doubtful; see the notes after them.", "zero_of_the_shifts": "The blank only adds HfO₂ to HfO₂, which should shift nothing, yet its vacuum step lies 0.26 ± 0.05 V from that of the stack with no layer, for an unknown cause. So the zero of these shifts is unsure by about that much, and those from the blank were mostly more negative than the measured ones.", "threshold_shift_of_all_cells_V": {"mean": -0.775, "standard_error": 0.076, "cells": 127, "mean_from_the_stack_with_no_layer": -0.503}, "r2SCAN": {"vacuum_step_hafnia_less_silica_eV": -1.529, "slab_gap_eV": 3.148, "highest_filled_state_shares": {"Si": 0.01, "O": 0.73, "Hf": 0.01, "Te": 0.25, "Dy": 0.0}, "lowest_empty_state_shares": {"Si": 0.0, "O": 0.44, "Hf": 0.03, "Te": 0.53, "Dy": 0.0}, "threshold_shift_V": -0.254, "largest_force_left_eV_per_angstrom": 0.093, "dopants": {"Dy": {"effective_coordination_number": 5.2, "oxygen_bond_angstrom": 2.246, "share_of_its_oxygens_on_Si": 0.4, "share_of_its_oxygens_on_Hf": 0.5}, "Te": {"effective_coordination_number": 3.32, "oxygen_bond_angstrom": 1.938, "share_of_its_oxygens_on_Si": 0.12, "share_of_its_oxygens_on_Hf": 0.59}}, "Si_O_Si_bridges": 46, "oxygens_on_one_Si": 5, "O_O_bonds": 0}, "structure_from_the_learned_potentials": {"cell_angstrom": [10.5, 10.5, 30.0], "elements": "Si Si Si O O Si O Si O O O O O Si O Si O Si O O O Si O O Si O O O O O Si Si Si O Si Si O Si O O O O Si O Si O O O O O Si Si O O O Si Si O O O Si O O Si O O O O O O O O O O Hf O Hf Hf Hf O O Hf O O O O O O Hf Hf O Hf Hf O O Hf Hf O O Hf Hf Hf O O O Hf O Hf O Hf Hf O O O O O Hf O O Hf O O O O O O O O O O Hf O O O O O Hf O O Hf O O O Hf O Te O Dy Te O O O Dy O O O O Te O Te O O O Te O Te O", "tags": "01111111100001010101110111110010001100111110011111000000000100001001011121112222112112211221212212122121211122121112112211112121121122212122222111111111111111111111111", "positions_angstrom": [[6.223, 4.49, 6.596], [6.087, 4.276, 9.688], [8.469, 2.589, 10.485], [5.749, 5.839, 9.895], [8.868, 6.867, 12.786], [1.548, 5.467, 10.892], [1.008, 4.926, 9.452], [10.373, 6.365, 13.366], [0.478, 5.487, 12.135], [4.187, 0.811, 5.945], [7.568, 8.087, 6.047], [6.368, 3.982, 8.124], [7.666, 4.291, 5.848], [4.589, 8.555, 12.402], [9.73, 7.758, 7.528], [4.791, 1.054, 12.052], [4.166, 2.169, 8.139], [7.778, 0.375, 12.256], [9.373, 4.705, 7.782], [8.754, 9.488, 12.142], [0.018, 2.343, 15.125], [1.799, 8.818, 13.043], [4.89, 8.663, 6.4], [0.667, 7.766, 13.472], [8.772, 8.012, 11.573], [7.369, 3.793, 10.575], [7.401, 7.454, 10.922], [6.998, 10.406, 10.805], [3.679, 10.112, 8.239], [10.27, 10.38, 7.256], [7.48, 0.179, 9.296], [9.988, 9.17, 8.27], [6.169, 7.696, 6.856], [6.127, 0.39, 8.421], [6.076, 7.405, 9.985], [4.179, 3.886, 11.827], [9.416, 6.224, 5.499], [9.2, 7.764, 5.993], [9.837, 3.328, 10.163], [2.772, 4.604, 11.48], [1.486, 9.368, 11.531], [10.029, 7.8, 10.587], [1.069, 8.326, 10.352], [8.571, 9.499, 8.947], [10.389, 3.931, 8.795], [4.912, 8.181, 10.82], [8.203, 1.626, 9.207], [8.648, 1.697, 11.803], [1.986, 7.003, 10.495], [6.286, 1.164, 12.709], [9.216, 4.729, 6.152], [3.746, 9.859, 6.619], [6.428, 7.874, 8.479], [5.076, 3.48, 5.99], [2.205, 9.547, 6.078], [0.645, 10.102, 5.922], [0.906, 2.618, 6.253], [0.977, 9.071, 8.89], [0.717, 1.18, 5.451], [4.834, 3.538, 10.365], [3.995, 2.358, 6.519], [5.842, 6.102, 6.558], [2.51, 2.918, 6.127], [4.596, 0.791, 8.902], [4.486, 0.9, 10.472], [0.59, 2.769, 7.873], [10.373, 3.712, 5.576], [1.811, 9.928, 14.206], [10.183, 8.895, 5.227], [3.178, 7.941, 12.949], [2.626, 2.793, 16.732], [5.77, 8.028, 13.344], [9.724, 4.584, 22.95], [8.072, 8.236, 20.136], [7.824, 4.39, 19.559], [1.008, 5.984, 21.138], [0.976, 0.448, 23.243], [6.224, 8.357, 24.34], [2.72, 3.11, 24.343], [6.224, 9.831, 22.951], [4.482, 0.727, 20.969], [9.674, 1.544, 20.44], [6.224, 1.858, 22.758], [5.264, 9.248, 17.072], [7.83, 2.51, 15.768], [4.472, 1.814, 24.716], [0.974, 1.819, 24.716], [3.022, 3.435, 20.204], [6.365, 1.517, 20.381], [9.724, 3.112, 24.343], [2.726, 9.834, 22.957], [9.822, 7.134, 20.583], [6.221, 3.109, 24.342], [9.717, 10.494, 19.037], [0.974, 7.067, 24.716], [9.727, 8.361, 24.344], [4.451, 9.934, 18.805], [2.724, 1.861, 22.757], [2.766, 8.675, 17.564], [4.474, 0.447, 23.242], [4.472, 5.695, 23.236], [8.124, 9.241, 18.237], [6.227, 7.107, 22.754], [7.994, 2.318, 19.303], [7.97, 1.814, 24.714], [0.904, 9.573, 18.249], [10.319, 4.024, 17.345], [2.594, 1.551, 20.544], [7.975, 7.064, 24.709], [0.973, 5.7, 23.24], [6.275, 7.321, 20.666], [0.97, 4.261, 24.769], [7.738, 4.727, 17.641], [6.042, 3.562, 20.271], [0.897, 0.698, 21.211], [4.473, 4.255, 24.764], [4.385, 4.688, 19.588], [2.955, 6.038, 19.091], [9.73, 1.863, 22.759], [2.725, 8.359, 24.343], [4.471, 6.776, 16.282], [9.953, 8.319, 17.6], [7.941, 5.872, 21.115], [0.972, 8.29, 20.003], [7.972, 4.256, 24.765], [0.971, 0.364, 16.65], [9.726, 9.833, 22.956], [9.735, 3.702, 20.333], [7.44, 7.537, 17.413], [6.223, 4.581, 22.951], [2.665, 7.206, 20.577], [7.992, 0.664, 21.207], [4.476, 7.062, 24.709], [2.723, 7.11, 22.756], [9.735, 7.113, 22.757], [0.888, 2.253, 19.222], [7.973, 5.696, 23.238], [6.462, 10.258, 19.196], [2.721, 4.583, 22.954], [7.974, 0.445, 23.243], [4.476, 9.504, 24.767], [7.973, 9.505, 24.768], [0.976, 9.509, 24.773], [6.177, 5.98, 17.009], [4.262, 10.142, 12.637], [3.866, 8.538, 15.991], [7.182, 5.84, 15.331], [6.692, 6.113, 13.298], [0.702, 4.214, 19.148], [2.553, 0.047, 19.197], [3.966, 2.386, 12.523], [10.15, 5.765, 14.807], [9.25, 6.19, 16.721], [4.861, 4.279, 17.604], [5.147, 4.79, 12.722], [4.512, 8.383, 20.153], [3.658, 0.512, 16.005], [4.463, 2.49, 16.804], [8.039, 10.461, 16.613], [1.974, 1.152, 15.216], [8.213, 0.303, 13.949], [4.723, 1.615, 18.499], [4.495, 6.006, 21.184], [7.03, 0.82, 15.271], [6.108, 6.013, 19.189], [9.622, 2.229, 16.711], [9.717, 5.872, 19.049]]}, "structure_after_r2SCAN": {"cell_angstrom": [10.5, 10.5, 30.0], "elements": "Si Si Si O O Si O Si O O O O O Si O Si O Si O O O Si O O Si O O O O O Si Si Si O Si Si O Si O O O O Si O Si O O O O O Si Si O O O Si Si O O O Si O O Si O O O O O O O O O O Hf O Hf Hf Hf O O Hf O O O O O O Hf Hf O Hf Hf O O Hf Hf O O Hf Hf Hf O O O Hf O Hf O Hf Hf O O O O O Hf O O Hf O O O O O O O O O O Hf O O O O O Hf O O Hf O O O Hf O Te O Dy Te O O O Dy O O O O Te O Te O O O Te O Te O", "tags": "01111111100001010101110111110010001100111110011111000000000100001001011121112222112112211221212212122121211122121112112211112121121122212122222111111111111111111111111", "positions_angstrom": [[6.223, 4.49, 6.596], [6.098, 4.267, 9.69], [8.478, 2.587, 10.494], [5.744, 5.826, 9.919], [8.876, 6.836, 12.74], [1.56, 5.44, 10.855], [1.018, 4.925, 9.414], [10.36, 6.287, 13.314], [0.474, 5.429, 12.079], [4.187, 0.811, 5.945], [7.568, 8.087, 6.047], [6.368, 3.982, 8.124], [7.666, 4.291, 5.848], [4.584, 8.525, 12.378], [9.73, 7.758, 7.528], [4.781, 1.027, 12.043], [4.166, 2.169, 8.139], [7.787, 0.345, 12.222], [9.373, 4.705, 7.782], [8.801, 9.476, 12.068], [-0.144, 2.219, 15.026], [1.774, 8.747, 13.003], [4.89, 8.663, 6.4], [0.681, 7.666, 13.45], [8.787, 7.987, 11.535], [7.386, 3.802, 10.582], [7.395, 7.448, 10.914], [6.99, 10.386, 10.795], [3.679, 10.112, 8.239], [10.27, 10.38, 7.256], [7.479, 0.177, 9.29], [9.988, 9.17, 8.27], [6.169, 7.696, 6.856], [6.127, 0.39, 8.421], [6.074, 7.394, 9.976], [4.169, 3.841, 11.812], [9.416, 6.224, 5.499], [9.2, 7.764, 5.993], [9.847, 3.323, 10.166], [2.774, 4.561, 11.431], [1.451, 9.327, 11.514], [10.031, 7.741, 10.539], [1.066, 8.289, 10.325], [8.571, 9.499, 8.947], [10.389, 3.931, 8.795], [4.907, 8.179, 10.796], [8.195, 1.628, 9.221], [8.652, 1.686, 11.81], [2.0, 6.979, 10.475], [6.285, 1.173, 12.672], [9.216, 4.729, 6.152], [3.746, 9.859, 6.619], [6.428, 7.874, 8.479], [5.076, 3.48, 5.99], [2.205, 9.547, 6.078], [0.645, 10.102, 5.922], [0.906, 2.618, 6.253], [0.977, 9.071, 8.89], [0.717, 1.18, 5.451], [4.864, 3.498, 10.367], [3.995, 2.358, 6.519], [5.842, 6.102, 6.558], [2.51, 2.918, 6.127], [4.596, 0.791, 8.902], [4.464, 0.865, 10.471], [0.59, 2.769, 7.873], [10.373, 3.712, 5.576], [1.763, 9.832, 14.178], [10.183, 8.895, 5.227], [3.168, 7.901, 12.892], [2.488, 2.715, 16.591], [5.747, 7.965, 13.325], [9.571, 4.421, 22.81], [7.927, 8.085, 20.027], [7.672, 4.246, 19.419], [0.857, 5.823, 20.994], [0.822, 0.286, 23.103], [6.071, 8.195, 24.2], [2.567, 2.948, 24.202], [6.071, 9.668, 22.811], [4.33, 0.574, 20.825], [9.525, 1.391, 20.314], [6.071, 1.696, 22.618], [5.128, 9.123, 16.928], [7.697, 2.358, 15.675], [4.319, 1.652, 24.575], [0.821, 1.656, 24.575], [2.88, 3.282, 20.08], [6.217, 1.372, 20.245], [9.571, 2.95, 24.203], [2.572, 9.671, 22.817], [9.681, 6.979, 20.446], [6.068, 2.947, 24.202], [9.586, 10.344, 18.904], [0.821, 6.904, 24.576], [9.574, 8.199, 24.204], [4.302, 9.796, 18.674], [2.571, 1.699, 22.617], [2.638, 8.517, 17.422], [4.321, 0.285, 23.102], [4.319, 5.533, 23.096], [7.984, 9.094, 18.138], [6.074, 6.945, 22.613], [7.846, 2.173, 19.177], [7.817, 1.652, 24.574], [0.761, 9.419, 18.105], [10.119, 3.855, 17.229], [2.441, 1.399, 20.414], [7.822, 6.902, 24.569], [0.82, 5.538, 23.1], [6.126, 7.164, 20.531], [0.817, 4.099, 24.629], [7.577, 4.568, 17.503], [5.892, 3.412, 20.135], [0.744, 0.534, 21.072], [4.32, 4.093, 24.624], [4.237, 4.523, 19.444], [2.819, 5.889, 18.95], [9.577, 1.701, 22.619], [2.572, 8.197, 24.202], [4.341, 6.634, 16.141], [9.809, 8.17, 17.461], [7.784, 5.711, 20.981], [0.831, 8.121, 19.847], [7.819, 4.094, 24.625], [0.848, 0.25, 16.534], [9.573, 9.671, 22.816], [9.594, 3.556, 20.198], [7.282, 7.398, 17.35], [6.07, 4.418, 22.81], [2.528, 7.047, 20.429], [7.846, 0.508, 21.065], [4.322, 6.9, 24.569], [2.57, 6.948, 22.616], [9.582, 6.95, 22.616], [0.745, 2.112, 19.102], [7.82, 5.533, 23.098], [6.307, 10.108, 19.073], [2.568, 4.421, 22.814], [7.821, 0.283, 23.102], [4.323, 9.342, 24.627], [7.82, 9.343, 24.628], [0.823, 9.347, 24.632], [6.051, 5.841, 16.887], [4.282, 10.11, 12.65], [3.75, 8.384, 15.868], [7.141, 5.798, 15.242], [6.697, 6.061, 13.198], [0.534, 4.054, 18.994], [2.404, -0.11, 19.072], [3.942, 2.349, 12.512], [10.113, 5.649, 14.732], [9.105, 6.07, 16.598], [4.716, 4.144, 17.468], [5.112, 4.742, 12.731], [4.366, 8.225, 20.006], [3.519, 0.466, 15.919], [4.315, 2.358, 16.651], [7.855, 10.314, 16.524], [1.838, 1.08, 15.119], [8.128, 0.179, 13.913], [4.582, 1.478, 18.342], [4.348, 5.842, 21.043], [6.884, 0.681, 15.176], [5.962, 5.859, 19.052], [9.463, 2.066, 16.6], [9.536, 5.723, 18.916]]}, "notes_on_the_results": {"known_limit": "Where our DFT code holds a lanthanide's 4f shell in the core, it uses pslibrary's PAW files with an added f projector. That projector was set by agreement with VASP, so a repeat in VASP isn't wholly independent. "}, "run_times": ["melt and quench of 2 cells with the learned potential PET-MAD, 64 runs (167 atoms): 2,079 to 9,464 s each on 4 vCPUs (AMD EPYC, Intel Xeon).", "r²SCAN relaxation in our DFT code, 127 runs (167 atoms): 166 to 764 s each on 16 vCPUs (AMD EPYC, Intel Xeon).", "HSE06 single point in our DFT code, 4 runs (167 atoms): 463 to 773 s each on 16 vCPUs (AMD EPYC)."]}